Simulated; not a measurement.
{"formula": "ScAs", "space_group": "P6_3/mmc", "property": "relaxed structure and formation energy", "method": {"name": "r²SCAN", "program": "dft", "known_error": "On compounds other than oxides and halides in our tests, it missed measured formation enthalpies by 0.06 eV per atom and volumes by 1.6% on average. Its competing phases and elements may have used any of our builds. Put on one zero, their energies agreed within 0.13 meV per atom in nine of ten, but about one magnetic run in fifty ended in another state."}, "notes": ["A learned potential took the relaxation's first steps, and DFT finished it. No distortion of lower symmetry was looked for, except any that an order of spins or orbitals brings, so the crystal may be unstable against one.", "The hull is built from a list of measured and predicted phases of these elements, in the same method. Most of those were relaxed by a learned potential and then loosely by DFT, which in a few left the potential's cell as it was.", "In our tests the cohesive energies of 22 transition metals missed by 0.4 eV per atom on average, and a compound carries its elements' errors in proportion.", "The states at the Fermi level are averaged over about 0.1 eV."], "values": {"formation_energy_eV_per_atom": -1.51, "energy_above_hull_meV_per_atom": 83, "cohesive_energy_eV_per_atom": 4.96, "band_gap_eV": 0.0, "states_at_fermi_level_per_eV_per_atom": 0.12, "unenhanced_sommerfeld_coefficient_mJ_per_K2_per_mol_of_atoms": 0.28, "density_g_per_cm3": 4.71, "volume_Å3_per_atom": 21.12, "magnetic_order": "none", "dimensions_of_bonding": 3, "is_polar": false, "nearest_neighbours_Å": {"Sc–As": 2.77}, "neighbours": {"Sc": "6 As at 2.77 Å and 2 Sc at 3.30 Å [ScAs₆ octahedron]", "As": "6 Sc at 2.77 Å"}, "lowest_mixture_of_other_formulas": [{"formula": "Sc4As3", "space_group": "I-43d", "share_of_atoms": 0.875, "formation_energy_eV_per_atom": -1.355, "structure_is_from": "OQMD"}, {"formula": "As", "share_of_atoms": 0.125}], "energy_above_that_mixture_meV_per_atom": -325}, "measured": ["Measured on ScAs (Fm-3m): band gap 0 eV (metallic, no gap).", "Measured on ScAs (Fm-3m): cohesive energy 945 kJ/mol (heats of formation).", "Measured on ScAs (Fm-3m): cohesive energy 227 kcal/mol (six-coordinate structure).", "Measured on ScAs (Fm-3m): formation enthalpy -268 kJ/mol (298 K, thermochemical tables).", "Measured on ScAs (NaCl type, Fm-3m): formation enthalpy -272.7 kJ/mol (298 K).", "Measured on ScAs (Fm-3m): volume 20.39 Å³/atom (diffraction)."], "structure": {"cell": {"a": 3.847, "c": 6.591}, "sites": [["Sc", "2a", 0, 0, 0], ["As", "2c", "1/3", "2/3", 0.25]], "relaxed_in": "r²SCAN", "before_relaxation": {"source": "a calculated one from the Alexandria database", "space_group": "P6_3/mmc", "cell": {"a": 3.855, "c": 6.616}, "sites": [["Sc", "2a", 0, 0, 0], ["As", "2c", "1/3", "2/3", 0.25]]}}, "notes_on_the_results": {"notes": ["Through its 6 As, Sc shares faces with 2 Sc, edges with 6 Sc, and corners with 12 Sc (Sc–As–Sc 133°).", "The formation energy is relative to hcp Sc (ferromagnetic in r²SCAN, unlike the real metal; the moments lower that metal by about 40 meV per Sc atom) and black As (not its usual form).", "The crystal lies 83 meV per atom above another structure of this formula, a measured one (COD 1527138) in space group Fm-3m. That structure has a formation energy of −1.593 eV per atom and 20.5 Å³ per atom, and is listed with 2 atoms in its primitive cell. On its own mesh of k-points, that structure's gap is zero in r²SCAN.", "No lower state came from starting with parallel spins.", "Its electrons could fill whole bands, but these overlap the next by at least 1.01 eV."]}, "run_times": {"relaxation_and_ground_state": ["The learned potential PET-MAD, first guess at the structure, which DFT may not use (4 atoms): 23 s on 4 vCPUs (AMD EPYC).", "r²SCAN single point, 4 runs (4 atoms): from 5 s (486 k-points, light settings) to 11 s (486 k-points, spin-polarised, light settings) on 4 vCPUs (Intel Xeon), summing to 31 s.", "r²SCAN relaxation (4 atoms, 600 k-points, 4 steps): 10 s on 4 vCPUs (Intel Xeon).", "r²SCAN relaxation (4 atoms, 2,890 k-points, 3 steps): 8 s on 16 vCPUs (Intel Xeon).", "r²SCAN single point with band energies (4 atoms, 600 k-points, bands at 218 k-points): 11 s on 4 vCPUs (Intel Xeon).", "Together these used 7.1 vCPU-minutes."]}}